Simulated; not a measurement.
{"formula": "LaBiCu2O2S2", "space_group": "P4mm", "property": "spin–orbit splittings at the band edges", "method": {"name": "r²SCAN with spin–orbit coupling", "program": "dft", "known_error": "In our tests on 11 semiconductors with no atom heavier than tellurium, r²SCAN's split-off energies were typically 5% under the measured ones (in Carrier and Wei, arXiv:cond-mat/0403409), while its gaps are usually too narrow, and its spin splittings have had only one test against measurement (Sakano et al., arXiv:1205.3005)."}, "notes": ["The bands, and so the gap, were made self-consistent with spin–orbit coupling, with no atom moved.", "The remaining notes are on the crystal's structure and ground state.", "r²SCAN binds monovalent Cu in oxides too weakly against divalent Cu and the metal, by about 0.1 eV for each Cu atom in our test against measurement. So it makes Cu₂O unstable against CuO and Cu, though the real one is stable.", "The ground state's two gaps alone don't show whether spin–orbit coupling has inverted the bands.", "r²SCAN puts Cu's and Ag's filled d levels too high, so such a compound's gap is typically 0.6 to 1.1 eV too narrow, and can close.", "With spin–orbit coupling a gap in r²SCAN is usually too narrow, unless the bands are inverted, so it needn't be nearer the real one than the gap without."], "caution": "Some of these results are doubtful; see the notes after them.", "values": {"r²SCAN_gap_without_the_coupling_eV": 0.78, "r²SCAN_gap_with_the_coupling_eV": 0.56, "valence_top_at": "Γ", "conduction_bottom_at": "Z", "valence_spin_splitting_meV": 0, "valence_spin_splitting_coefficient_α_eV_Å": "under 0.05", "conduction_spin_splitting_meV": 0, "conduction_spin_splitting_coefficient_α_eV_Å": 0.08}, "structure": {"cell": {"a": 3.924, "c": 8.579}, "sites": [["La", "1a", 0, 0, 0], ["Bi", "1b", 0.5, 0.5, 0.2965], ["Cu", "2c", 0.5, 0, 0.6567], ["O", "2c", 0.5, 0, 0.1614], ["S", "1a", 0, 0, 0.5071], ["S", "1b", 0.5, 0.5, 0.8286]], "relaxed_in": "r²SCAN", "starting_structure": "a calculated one from the Open Quantum Materials Database"}, "ground_state": {"method": "r²SCAN", "program": "dft", "energy_above_hull_meV_per_atom": 2, "magnetic_order": "none"}, "notes_on_the_results": {"notes": ["In so narrow a gap the coupling may have inverted the bands, which this calculation doesn't check.", "r²SCAN's gap with the coupling, 0.56 eV, is well under HSE06's with spin–orbit coupling, 1.15, which can make the spin splittings many times too large.", "Without the coupling, neither edge is a threefold level that lies clear of the other bands, so no split-off energy is given.", "Spins at the valence edge: the band's two branches lie within 1 meV of each other. Near Γ they have no splitting that is linear in k, or one with a coefficient under 0.05 eV Å. The fit gives about 0.015, which is too small to be resolved here.", "Spins at the conduction edge: the band's two branches lie within 1 meV of each other. Near Z they part by 2αk, with a linear coefficient α of 0.08 eV Å across [0 0 1] and next to nothing along it. The spins circle round the point at right angles to k, in Rashba's pattern. Their component along any one axis makes up at most 50% of their squared length, with each direction of k weighted by its splitting squared. Rashba's pattern makes up 100% of the spins' squared length, with the same weights."]}, "run_times": {"this_property": ["r²SCAN+SOC single point with band energies (8 atoms, 100 k-points, with a search for the band edges over many further k-points): 24 s on 16 vCPUs (AMD EPYC)."]}}